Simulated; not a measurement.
{"formula": "Sc3Ir4Al", "space_group": "Pmmm", "property": "optical response and colour of a metal", "method": {"name": "r²SCAN", "program": "dft", "known_error": "In our tests on 21 metals, its reflectance near 633 nm missed the measured one by 4 percentage points in the median, but by 19 to 28 in copper, TiN and AuAl₂, and in an earlier test by 38 in VN."}, "notes": ["The spectrum is that of independent particles, without local fields or spin–orbit coupling. The free electrons' damping isn't calculated, but taken as 0.1 eV. The transitions between bands are smeared by 0.1 eV, and their lifetimes, which would smooth peaks and dips, are left out.", "A reflectance is a flat surface's at normal incidence, and the colour is that of its mirror reflection in daylight. They and ε are means over polarisations. The film is free-standing and has that mean ε, and the sunlight is AM1.5G. The sphere is far smaller than the wavelength, and a value for a range is a mean over photon energy.", "The lowest plasmon is taken as the first energy at which ε₁ rises through zero with an ε₂ under 2, or under 5 if that zero is sharp. The strongest peak of energy loss can lie far higher. Over 8 eV ε₁ often grazes zero, so the plasmon can be many eV wide, and another zero could have counted. Its energy hasn't been tested against measurement."], "structure": {"cell": {"a": 3.178, "b": 4.454, "c": 8.899}, "sites": [["Sc", "1a", 0, 0, 0], ["Sc", "2r", 0, 0.5, 0.2562], ["Ir", "1f", 0.5, 0.5, 0], ["Ir", "1h", 0.5, 0.5, 0.5], ["Ir", "2s", 0.5, 0, 0.2611], ["Al", "1c", 0, 0, 0.5]], "relaxed_in": "r²SCAN", "starting_structure": "a calculated one from the Alexandria database"}, "values": {"unscreened_plasma_energy_of_free_electrons_eV": 2.15, "least_unscreened_plasma_energy_over_polarisations_eV": 1.51, "polarisation_of_plasmon_and_onset": "along a", "lowest_plasmon_eV": 15.23, "interband_onset_eV": null, "reflectance_percent": {"450 nm": 40, "550 nm": 49, "633 nm": 54, "650 nm": 55}, "permittivity_at_633_nm": {"ε1": -3.3, "ε2": 15}, "interband_ε2": {"0.5 eV": 77, "0.75 eV": 84, "1 eV": 58, "1.25 eV": 41, "1.5 eV": 26, "2 eV": 15, "3 eV": 9.5, "5 eV": 17}, "plasmonic_quality_−ε1/ε2_at_633_nm": 0.22, "colour_CIELAB": {"L*": 76, "a*": 0, "b*": 10, "C*": 10}, "sunlight_absorbed_by_an_opaque_piece_percent": 41, "daylight_through_a_10_nm_film_percent": 31, "width_of_hyperbolic_range_eV": 0.03, "absorption_of_a_small_sphere_in_water_um2_per_um3": {"400 to 700 nm": 19, "700 to 1350 nm": 4.7}, "mean_interband_ε2_from_800_to_2500_nm": 57}, "ground_state": {"method": "r²SCAN", "program": "dft", "energy_above_hull_meV_per_atom": 26, "magnetic_order": "none"}, "notes_on_the_results": {"notes": ["The free electrons' plasma energy is 2.15 eV (3.0 along a, 1.6 along b and 1.5 along c). The plasmon is given for light polarised along a, where the crystal conducts best. That polarisation's ε₁ first rises through zero at 1.90 eV, but with an ε₂ of 14 that is too damped to count as a plasmon. The lowest zero that is sharp, or has little loss, is the plasmon at 15.23 eV.", "Up to 8 eV, the mean ε₂ of the transitions between bands has a local peak of 17 at 4.9 eV. For light polarised along a, the ε₂ of the transitions between bands is already over 1 at 0.3 eV, the lowest energy that is looked at, so no onset is given. A clear window, in which it stays under 1 just above the plasmon, is looked for only where the plasmon lies under 5 eV.", "At 633 nm, by axis, ε is 1.4 + 14i along a, −4.9 + 15i along b and −6.5 + 16i along c. Depending on the polarisation, it reflects 46% along a, 57% along b and 59% along c, a contrast of 14 points by the unrounded values.", "Between 0.5 and 5 eV, a small sphere of it in water absorbs with its most prominent peak at 2.84 eV, where its cross-section for each volume is 23 μm² per μm³ and ε is 1.4 + 9.1i for the polarisation that absorbs most. By 5 eV that cross-section has risen further, to 30. The sphere's plasmon needs ε₁ near −3.5 and a small ε₂.", "From 1.90 eV to 2.63 eV, ε₁ is negative for one polarisation and positive for another, and that is the widest of several such stretches. But to count as hyperbolic it has to be larger in size than ε₂ in both, and no such range is 0.05 eV wide. Within that stretch it comes nearest at 2.08 eV, where ε is 3.1 + 15i along a, −3.5 + 14i along b and −4.5 + 14i along c."]}, "run_times": {"this_property": ["r²SCAN single point with independent-particle optics (8 atoms, 504 k-points, 74 empty bands): 66 min on 4 vCPUs (AMD EPYC)."]}}